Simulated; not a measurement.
{"formula": "C2H9FeNO7P2", "space_group": "P-1", "property": "effective masses", "method": {"name": "r²SCAN+U+rVV10 without spin–orbit coupling or phonons, as the bare bands' conductivity masses, averaged over each edge's carriers at 300 K", "program": "The DFT code and BoltzTraP2 26.3.1"}, "notes": ["A carrier's mass is the harmonic mean over directions.", "The distance to the next band is the least at one k-point, among the states within 0.1 eV of the edge.", "The moments are held in their order, which a real crystal may have lost at 300 K. Another order, even of nearly the same energy, can halve or double a heavy mass.", "Values are capped at 50 mₑ. A heavier mass is only rough, and the interpolation's noise can make it far too light.", "These masses can depend strongly on the U, and with the same U two codes differed by a quarter in one of our tests. Real carriers in such a crystal may hop as small polarons, which are left out.", "The remaining notes are on the crystal's structure and ground state.", "In our tests on oxides, the gap in r²SCAN with a U missed measured ones by 0.5 eV on average, and was about as often too wide as too narrow.", "r²SCAN+U+rVV10 can choose the wrong magnetic order, or give one to a crystal that really has none."], "caution": "Some of these results are doubtful; see the notes after them.", "structure": {"cell": {"a": 5.504, "b": 7.668, "c": 9.876, "alpha": 71.61, "beta": 82.67, "gamma": 87.3}, "sites": [["N", "2i", 0.2052, 0.146, 0.3655], ["H", "2i", 0.0507, 0.1825, 0.3133], ["H", "2i", 0.125, 0.7977, 0.0589], ["H", "2i", 0.1587, 0.1246, 0.474], ["H", "2i", 0.2331, 0.8425, 0.8409], ["H", "2i", 0.2087, 0.3882, 0.0339], ["H", "2i", 0.2677, 0.1506, 0.0564], ["H", "2i", 0.2915, 0.0331, 0.3446], ["H", "2i", 0.3186, 0.2595, 0.3327], ["H", "2i", 0.4936, 0.3167, 0.9629], ["Fe", "2i", 0.1777, 0.6372, 0.3633], ["C", "2i", 0.1933, 0.3163, 0.843], ["C", "2i", 0.2973, 0.2903, 0.9833], ["P", "2i", 0.2763, 0.544, 0.7122], ["P", "2i", 0.2821, 0.14, 0.7552], ["O", "2i", 0.073, 0.6864, 0.137], ["O", "2i", 0.0978, 0.1586, 0.6487], ["O", "2i", 0.1245, 0.5573, 0.5893], ["O", "2i", 0.2023, 0.6928, 0.7804], ["O", "2i", 0.2357, 0.9514, 0.8805], ["O", "2i", 0.4481, 0.4618, 0.3303], ["O", "2i", 0.4519, 0.8464, 0.3072]], "relaxed_in": "r²SCAN+U+rVV10 (U = 2.5 eV on Fe)", "starting_structure": "a measured one from the Crystallography Open Database"}, "values": {"electron_mass_mₑ": "over 50", "electron_masses_by_direction_mₑ": {"at 5° from the normal to the ac plane": "over 50", "at 10° from the normal to the bc plane": "over 50", "at 11° from c": "over 50"}, "electron_density_of_states_mass_mₑ": 27, "effective_density_of_conduction_states_at_300_K_per_cm3": 3.4e+21, "distance_to_the_next_conduction_band_of_its_spin_eV": 0.01, "hole_mass_mₑ": "over 50", "hole_masses_by_direction_mₑ": {"at 6° from [11−1]": "over 50", "at 29° from [1−11]": "over 50", "at 13° from [011]": "over 50"}, "hole_density_of_states_mass_mₑ": 19, "effective_density_of_valence_states_at_300_K_per_cm3": 2.1e+21, "distance_to_the_next_valence_band_of_its_spin_eV": 0.15}, "ground_state": {"method": "r²SCAN+U+rVV10", "program": "dft", "energy_above_hull_meV_per_atom": 90, "magnetic_order": "antiferromagnetic"}, "notes_on_the_results": {"notes": ["Electrons: 380 mₑ at 5° from the normal to the ac plane, 550 at 10° from the normal to the bc plane and 880 at 11° from c, with a harmonic mean of 540. Their density-of-states mass, with all bands and valleys, is 26.5 mₑ. At the edge's own wavevector, the next band of its spin lies 0.02 eV higher. Among the states within 0.1 eV of the edge, that vertical distance falls to about 0.01 eV.", "Holes: 470 mₑ at 6° from [11−1], 2500 at 29° from [1−11] and 13000 at 13° from [011], with a harmonic mean of 1100. Their density-of-states mass, with all bands and valleys, is 19.4 mₑ. At the edge's own wavevector, the next band of its spin lies 0.17 eV lower. Among the states within 0.1 eV of the edge, that vertical distance falls to about 0.15 eV.", "The magnetic cell is twice as large as the crystal's primitive cell. That folds the bands, so the next band can be the same one, brought from another wavevector."], "on_the_method": {"known_error": "We have no test on magnets or on bands as narrow as its electrons' and holes', whose masses depend strongly on the functional and the U, and whose real carriers often hop as small polarons."}}, "run_times": {"this_property": ["r²SCAN+U+rVV10 single point with band energies, 4 runs (88 atoms, 60 k-points, spin-polarised): from 1.8 min (bands at 42 k-points) to 6.0 min (bands at 320 k-points) on 16 vCPUs (AMD EPYC), summing to 15 min.", "BoltzTraP2, band interpolation and Boltzmann transport (88 atoms, 16 bands, 49 irreducible k-points): 3 s on 4 vCPUs (AMD EPYC).", "Together these used 4.0 vCPU-hours."]}}